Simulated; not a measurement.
{"formula": "Mn2Pd2Au3", "space_group": "C2/m", "property": "plasma frequency and Fermi velocity", "method": {"name": "r²SCAN", "program": "The DFT code and BoltzTraP2 26.3.1", "known_error": "In our tests on 28 metals, its plasma frequencies missed the measured ones by 13% in the median and were mostly too high, most of all in the magnets Fe and FeSn, at 1.7 and 2.6 times the measured."}, "notes": ["BoltzTraP2 interpolated the bands from 3890 irreducible k-points. The sums over the Fermi surface are at 300 K, without spin–orbit coupling. The plasma frequency is Drude's, unscreened. All electrons are taken to have one mean free path λ, which isn't calculated. Correlations that make electrons heavier are left out.", "These are the figures of the magnetic order that is given, and can change much with that order.", "The remaining notes are on the crystal's structure and ground state.", "r²SCAN can give a metal moments that are too large, or that the real one lacks, and can choose the wrong order."], "caution": "The crystal's structure or ground state is in some doubt; see the notes after the results.", "structure": {"cell": {"a": 8.919, "b": 3.922, "c": 6.495, "beta": 99.06}, "sites": [["Mn", "4i", 0.4216, 0, 0.2736], ["Pd", "4i", 0.2831, 0, 0.8563], ["Au", "2a", 0, 0, 0], ["Au", "4i", 0.1385, 0, 0.4264]], "relaxed_in": "r²SCAN", "starting_structure": "a calculated one from the Alexandria database"}, "values": {"plasma_frequency_eV": 4.06, "rms_fermi_velocity_1e5_m_per_s": 6.08, "resistivity_times_mean_free_path_1e-16_ohm_m2": 19.2, "lowest_plasma_frequency_eV": 3.6, "highest_plasma_frequency_eV": 4.61, "resistivity_times_mean_free_path_along_best_axis_1e-16_ohm_m2": 15.9, "resistivity_times_mean_free_path_along_worst_axis_1e-16_ohm_m2": 24.7}, "ground_state": {"method": "r²SCAN", "program": "dft", "energy_above_hull_meV_per_atom": 26, "magnetic_order": "antiferromagnetic"}, "notes_on_the_results": {"notes": ["The plasma frequency is 4.61 eV at 14° from the normal to the ab plane, 3.90 along b and 3.60 at 14° from a, with a root mean square of 4.06. On their own k-mesh, these sums have 0.27 states per eV and atom at the Fermi level.", "The resistivity times λ is 15.9 × 10⁻¹⁶ Ω m² at 9° from the normal to the ab plane, 18.9 along b and 24.7 at 9° from a, with a harmonic mean of 19.2.", "The remaining notes are on the crystal's structure and ground state.", "The crystal's relaxation moved far from the starting structure."]}, "run_times": {"this_property": ["r²SCAN single point with band energies, 20 runs (14 atoms, 455 k-points, spin-polarised): from 88 s (bands at 389 k-points) to 4.4 min (bands at 320 k-points) on 16 vCPUs (Intel Xeon), summing to 47 min.", "BoltzTraP2, band interpolation and Boltzmann transport, 3 runs (14 atoms, 14 bands): from 8 s (182 irreducible k-points) to 15 s (1,370 irreducible k-points) on 4 vCPUs (AMD EPYC), summing to 34 s.", "BoltzTraP2, band interpolation and Boltzmann transport (14 atoms, 14 bands, 3,890 irreducible k-points): 40 s on 32 vCPUs (AMD EPYC).", "Together these used 13 vCPU-hours."]}}